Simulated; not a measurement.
{"formula": "Pt3GaSi2", "space_group": "P2_1/m", "property": "Bader charges", "method": {"name": "r²SCAN, with Bader's analysis of the density", "program": "our DFT code", "known_error": "In our tests on over 100 crystals, our DFT code's and VASP's mean charges of an element differed by 0.01 e in the median, and by about 0.3 e at most, in perchlorates, where our DFT code's match a calculation with all the electrons."}, "notes": ["Sites are numbered by element in the order of the structure's list, and are given only where an element's atoms differ by 0.05 e or more.", "A Bader charge is not an oxidation state: in a salt it's usually smaller, and in an alloy it also counts how the atoms share the space.", "Our own script averages the atoms' charges, and gives any maximum of the density on a bond between two like atoms of a non-metal or metalloid to those atoms.", "Electrons between the atoms, as in an electride, count as an atom's unless the density has a maximum there.", "The values leave out spin–orbit coupling."], "values": {"mean_charges_e": {"Pt": -1.06, "Ga": 0.75, "Si": 1.21}, "charges_of_unlike_sites_e": {"Pt1": -0.93, "Pt2": -1.3, "Pt3": -0.95, "Si1": 1.31, "Si2": 1.11}, "mean_basin_volumes_Å3": {"Pt": 20.0, "Ga": 12.0, "Si": 10.0}}, "structure": {"cell": {"a": 6.063, "b": 3.527, "c": 8.804, "beta": 102.37}, "sites": [["Pt", "2e", 0.0867, 0.25, 0.154], ["Pt", "2e", 0.3129, 0.25, 0.8277], ["Pt", "2e", 0.3188, 0.25, 0.5029], ["Ga", "2e", 0.9554, 0.25, 0.6204], ["Si", "2e", 0.502, 0.25, 0.2886], ["Si", "2e", 0.7086, 0.25, 0.9633]], "relaxed_in": "r²SCAN", "starting_structure": "a calculated one from the Alexandria database"}, "ground_state": {"method": "r²SCAN", "program": "our DFT code", "energy_above_hull_meV_per_atom": 106, "magnetic_order": "none"}, "run_times": {"this_property": ["Our DFT code, r²SCAN single point with Bader charges (12 atoms, 490 k-points): 27 s on 16 vCPUs (Intel Xeon)."]}}